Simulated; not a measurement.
{"formula": "Tl4Ce3NpS8", "space_group": "R-3m", "property": "Mössbauer parameters", "of": {"nucleus": "237Np"}, "method": {"name": "r²SCAN+rVV10", "program": "dft", "known_error": "In our tests its isomer shifts missed 6 measured ones by 6 mm/s on average, of a range of 92."}, "notes": ["The parameters are for atoms at rest. They are calculated with harder PAW data than usual. Velocities are for the γ ray of 59.54 keV. The coupling is eQVzz, for the ground level's tabulated quadrupole moment Q of +3886 mb (Stone, IAEA, INDC(NDS)-0833, 2021).", "The isomer shift is against NpAl₂, from the density at the nucleus by a straight line that is fitted to the measured shifts of 6 sites. So few sites, of which only one is in a metal, make the known error itself unsure. The one of Np(VI) was missed by 16 mm/s when it was left out of the fit. We haven't compared this nucleus's calculated couplings with measured ones.", "Spin–orbit coupling is left out, which can move the gradients at and beside Tl, Ce and Np. In our tests it moved some heavy elements' by next to nothing, and Bi's in Bi₂Se₃ by over half.", "The gradients are those of the magnetic state, whose order, uneven filling of the orbitals or slight distortion can give a site a gradient or an asymmetry that the structure's symmetry forbids.", "The remaining notes are on the crystal's structure and ground state.", "r²SCAN leaves the 4f electron of trivalent Ce at the Fermi level, which can make an insulator a metal. A partly filled 4f shell has several states in r²SCAN, and a calculation can end in one that is up to 0.1 eV per atom above the lowest.", "A partly filled 5f shell has several states in r²SCAN, and a calculation can end in one that is up to 0.1 eV per atom above the lowest, with another gap and another ranking of the magnetic orders.", "The ground state's moments on neptunium are the spins alone, without the orbital moments that spin–orbit coupling brings. The real moments on neptunium, and their order, may be quite different, or they may vanish.", "r²SCAN puts the filled 5f levels of neptunium too high and the empty ones too low, so the real gap may be much wider than r²SCAN's.", "With spin–orbit coupling a gap in r²SCAN+rVV10 is usually too narrow, so it needn't be nearer the real one than the gap without.", "r²SCAN+rVV10 can choose the wrong magnetic order, or give one to a crystal that really has none."], "caution": "The crystal's structure or ground state is in some doubt; see the notes after the results.", "values": {"sites": {"Np": {"isomer_shift_mm_per_s": 21, "quadrupole_coupling_mm_per_s": null}}}, "structure": {"cell": {"a": 8.356, "c": 22.13}, "sites": [["Tl", "3a", 0, 0, 0], ["Tl", "9e", 0.5, 0, 0], ["Ce", "9d", 0.5, 0, 0.5], ["Np", "3b", 0, 0, 0.5], ["S", "6c", 0, 0, 0.2357], ["S", "18h", 0.1648, 0.8352, 0.5683]], "relaxed_in": "r²SCAN+rVV10", "starting_structure": "a calculated one from the Alexandria database"}, "ground_state": {"method": "r²SCAN+rVV10", "program": "dft", "energy_above_hull_meV_per_atom": 1, "magnetic_order": "ferrimagnetic", "kind_of_order_is_decided_in_this_method": false}, "notes_on_the_results": {"notes": ["At Np the calculation gives a quadrupole coupling eQVzz of +29.81 mm/s, from Vzz = +15.2 along c and η = 0, with Vzz in 10²¹ V/m².", "No quadrupole coupling is given as a value, since the f shell may be partly filled, and this calculation can't be relied on for which of its orbitals are filled.", "No hyperfine field is given, since at Np it usually comes mostly from the 5f electrons' orbital moment, which needs spin–orbit coupling.", "The remaining notes are on the crystal's structure and ground state.", "The magnetic order is undecided, since the states that were compared may fill their orbitals differently."]}, "run_times": {"this_property": ["r²SCAN+rVV10 single point with electric field gradients, with its SCF unconverged (16 atoms, 96 k-points, spin-polarised, 800 eV cutoff): 17 min on 16 vCPUs (Intel Xeon).", "r²SCAN+rVV10 single point with electric field gradients (16 atoms, 96 k-points, spin-polarised, 800 eV cutoff): 4.4 min on 16 vCPUs (AMD EPYC).", "Together these used 5.7 vCPU-hours."]}}